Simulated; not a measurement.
{"formula": "Ba3In5", "space_group": "Cmcm", "property": "Bader charges", "method": {"name": "r²SCAN, with Bader's analysis of the density", "program": "our DFT code", "known_error": "In our tests on over 100 crystals, our DFT code's and VASP's mean charges of an element differed by 0.01 e in the median, and by about 0.3 e at most, in perchlorates, where our DFT code's match a calculation with all the electrons."}, "notes": ["Sites are numbered by element in the order of the structure's list, and are given only where an element's atoms differ by 0.05 e or more.", "A Bader charge is not an oxidation state: in a salt it's usually smaller, and in an alloy it also counts how the atoms share the space.", "Our own script averages the atoms' charges, and gives any maximum of the density on a bond between two like atoms of a non-metal or metalloid to those atoms.", "Electrons between the atoms, as in an electride, count as an atom's unless the density has a maximum there."], "values": {"mean_charges_e": {"Ba": 1.17, "In": -0.7}, "charges_of_unlike_sites_e": {"In1": -1.11, "In2": -0.57, "In3": -0.64}, "mean_basin_volumes_Å3": {"Ba": 31.6, "In": 36.7}}, "structure": {"cell": {"a": 5.172, "b": 12.434, "c": 17.322}, "sites": [["Ba", "4c", 0, 0.1256, 0.25], ["Ba", "8f", 0, 0.409, 0.1071], ["In", "4c", 0, 0.8312, 0.25], ["In", "8f", 0, 0.1186, 0.0321], ["In", "8f", 0, 0.2929, 0.5984]], "relaxed_in": "r²SCAN", "starting_structure": "a calculated one, made by putting other elements into a structure from the Materials Project or the Crystallography Open Database and relaxing it with the learned potential PET-OMat"}, "ground_state": {"method": "r²SCAN", "program": "our DFT code", "energy_above_hull_meV_per_atom": 3, "magnetic_order": "none"}, "run_times": {"this_property": ["Our DFT code, r²SCAN single point with Bader charges (16 atoms, 160 k-points): 20 s on 16 vCPUs (AMD EPYC)."]}}